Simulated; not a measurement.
{"formula": "Y2ScAlO6", "space_group": "P2_1/c", "property": "lattice thermal conductivity", "of": {"temperature_K": 300}, "method": {"name": "the phonons' Boltzmann equation with three-phonon, four-phonon and isotope scattering, and wave-like tunnelling between branches, on forces from r²SCAN", "program": "The DFT code, phono3py 4.13 and FourPhonon 1.3, with our own scripts for the force constants", "known_error": "In our test of r²SCAN near 300 K on 44 crystals that are bonded in three dimensions, it lay typically 13% above single crystals' measured values and 50% above polycrystals', and one in ten was off by a factor of 2."}, "notes": ["The crystal is taken as perfectly ordered, and any mixing of its elements on one kind of site, as in a solid solution, would usually lower the conductivity, and greatly if their masses differ widely.", "The conductivity is a mean over directions, for the perfect lattice as it is at 0 K, whether or not that survives to this temperature.", "The force constants were fitted to the forces in 70 randomly displaced supercells, with Born charges found by perturbation theory with r²SCAN.", "The strongest bonds set the cubic forces' share, which says little of a loosely held atom.", "The carriers' medians are weighted by the heat that each mode carries, and that of the free path needn't be the product of the other two. These medians follow whichever modes still carry the heat, so more scattering can raise them.", "Branches are counted from the lowest at each wavevector.", "The phonons' mesh has 315 wavevectors, and a listed mode's share of the heat is that of all its equivalent wavevectors together. The modes nearest Γ also stand for the longer waves that the mesh misses, so their shares, and those of the lowest frequencies, depend on the mesh.", "Tunnelling between branches is in the conductivity, and is left out of the shares of the heat and of the medians.", "Wavevectors q are in the reciprocal axes of the conventional cell.", "The remaining notes are on the crystal's structure and ground state.", "The gap in r²SCAN is typically 20 to 30% too narrow, by our tests."], "values": {"conductivity_W_per_m_K": 6.7, "conductivity_by_axis_W_per_m_K": {"a": 6.9, "b": 6.4, "c": 6.9}, "isotopically_pure_conductivity_W_per_m_K": 6.7, "conductivity_in_100_nm_grains_W_per_m_K": 4.3, "conductivity_by_axis_within_one_100_nm_grain_W_per_m_K": {"a": 4.4, "b": 4.1, "c": 4.4}, "frequency_below_which_heat_is_carried_in_100_nm_grains_cm-1": {"50%": 94, "90%": 318}, "percent_of_heat_by_the_lowest_three_branches_in_100_nm_grains": 65, "lattice_thermal_diffusivity_mm2_per_s": 2.4, "isochoric_heat_capacity_MJ_per_m3_K": 2.8, "heat_carriers": {"median_free_path_nm": 58, "median_speed_km_per_s": 4.0, "median_lifetime_ps": 10, "percent_of_heat_capacity_that_carries_half_the_heat": 0.42}, "frequency_below_which_heat_is_carried_cm-1": {"50%": 72, "90%": 240}, "percent_of_heat_by_frequency_cm-1": {"0 to 50": 18, "50 to 100": 54, "100 to 150": 10, "150 to 200": 5, "200 to 250": 3, "250 to 300": 3, "300 to 350": 2, "350 to 400": 1, "over 400": 4}, "percent_of_heat_by_branch": {"1": 22, "2": 27, "3": 28, "4": 2, "5": 1, "6": 1, "7 to 60": 19}, "modes_that_carry_the_most_heat": [{"branch": 3, "at": "q = (1/9, 0, 0)", "equivalent_wavevectors": 2, "frequency_cm-1": 66, "speed_km_per_s": 7.4, "lifetime_ps": 26, "percent_of_heat": 4.6}, {"branch": 3, "at": "q = (1/9, 0, −1/5)", "equivalent_wavevectors": 2, "frequency_cm-1": 63, "speed_km_per_s": 7.7, "lifetime_ps": 25, "percent_of_heat": 4.6}, {"branch": 3, "at": "q = (0, 1/7, 0)", "equivalent_wavevectors": 2, "frequency_cm-1": 67, "speed_km_per_s": 7.3, "lifetime_ps": 22, "percent_of_heat": 4.3}, {"branch": 3, "at": "q = (0, 1/7, 1/5)", "equivalent_wavevectors": 4, "frequency_cm-1": 97, "speed_km_per_s": 7.0, "lifetime_ps": 10, "percent_of_heat": 2.9}, {"branch": 3, "at": "q = (0, 0, 1/5)", "equivalent_wavevectors": 2, "frequency_cm-1": 66, "speed_km_per_s": 7.1, "lifetime_ps": 17, "percent_of_heat": 2.8}, {"branch": 3, "at": "q = (1/9, 1/7, −1/5)", "equivalent_wavevectors": 4, "frequency_cm-1": 90, "speed_km_per_s": 7.0, "lifetime_ps": 9.4, "percent_of_heat": 2.7}, {"branch": 2, "at": "q = (0, 1/7, 0)", "equivalent_wavevectors": 2, "frequency_cm-1": 44, "speed_km_per_s": 5.0, "lifetime_ps": 29, "percent_of_heat": 2.7}, {"branch": 2, "at": "q = (1/9, 0, −1/5)", "equivalent_wavevectors": 2, "frequency_cm-1": 36, "speed_km_per_s": 4.4, "lifetime_ps": 40, "percent_of_heat": 2.5}], "heat_capacity_weighted_anharmonic_linewidth_percent_of_frequency": 1.8, "cubic_forces_at_classical_thermal_displacements_percent_of_harmonic": 13, "four_phonon_percent_of_heat_carrying_phonons_scattering": 6, "tunnelling_percent_of_conductivity": 8}, "structure": {"cell": {"a": 5.293, "b": 5.548, "c": 9.266, "beta": 124.55}, "sites": [["Y", "4e", 0.2666, 0.062, 0.7498], ["Sc", "2a", 0, 0, 0], ["Al", "2d", 0.5, 0, 0.5], ["O", "4e", 0.1537, 0.039, 0.2617], ["O", "4e", 0.2624, 0.6884, 0.0544], ["O", "4e", 0.3736, 0.2083, 0.0584]], "relaxed_in": "r²SCAN", "starting_structure": "a calculated one from the Alexandria database"}, "ground_state": {"method": "r²SCAN", "program": "dft", "energy_above_hull_meV_per_atom": 31, "magnetic_order": "none"}, "notes_on_the_results": {"notes": ["The conductivity would be 6% higher without four-phonon scattering, and unchanged in the relaxation-time approximation.", "Our own correction for the longest sound waves, which phono3py's mesh samples poorly, gives 19% of the conductivity.", "The grains' walls are taken to scatter every phonon. The conductivity in grains includes 0.51 W/(m K) of tunnelling, which was calculated again with the walls' scattering added to the modes' widths. The values by axis within one grain include tunnelling.", "Tunnelling isn't calculated again for the mean values without four-phonon scattering and with one isotope of each element, but is held at 0.51 W/(m K).", "By the fitted force constants, the lowest optical mode at Γ is 116 cm⁻¹, with 76% of its kinetic energy on Y and 16% on O; and the lowest mode of the waves that double the cell, at q = (0, 0, 1/2), is 89 cm⁻¹, moving the atoms mostly along a, with 60% of its kinetic energy on Y, 23% on O and 13% on Sc. A mode can be low because its atoms are heavy, so these shares needn't show which atom is held most loosely.", "A separate calculation of its harmonic spectrum, by frozen waves, found no imaginary mode at its own wavevectors."]}, "run_times": {"this_property": ["Drawing of randomly displaced supercells: 3 s on 4 vCPUs (Intel Xeon).", "r²SCAN single point, 68 runs: from 7 s (80 atoms, 4 k-points) to 25 s (100 atoms, 2×2×2 k-mesh) on 16 vCPUs (AMD EPYC), summing to 13 min.", "r²SCAN single point, 6 runs (60 atoms, 6 k-points): 18 to 20 s each on 4 vCPUs (AMD EPYC), summing to 1.9 min.", "r²SCAN DFPT permittivity and Born charges with their ground state (20 atoms, 48 k-points, further k-points of its own for the field's response): 13 s on 16 vCPUs (AMD EPYC).", "phono3py and FourPhonon, phonon Boltzmann transport with three-phonon scattering and randomly sampled four-phonon processes, after a fit of force constants to given forces (20 atoms, 315 three-phonon q-points): 8.0 min on 16 vCPUs (AMD EPYC).", "Together these used 5.9 vCPU-hours."]}}